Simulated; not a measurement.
{"formula": "Sr3LaCo2O8", "space_group": "Cm", "property": "effective masses", "method": {"name": "r²SCAN+U without spin–orbit coupling or phonons, as the bare bands' conductivity masses, averaged over each edge's carriers at 300 K", "program": "The DFT code and BoltzTraP2 26.3.1"}, "notes": ["A carrier's mass is the harmonic mean over directions.", "The distance to the next band is the least at one k-point, among the states within 0.1 eV of the edge.", "The moments are held in their order, which a real crystal may have lost at 300 K. Another order, even of nearly the same energy, can halve or double a heavy mass.", "Values are capped at 50 mₑ. A heavier mass is only rough, and the interpolation's noise can make it far too light.", "These masses can depend strongly on the U, and with the same U two codes differed by a quarter in one of our tests. Real carriers in such a crystal may hop as small polarons, which are left out.", "The remaining notes are on the crystal's structure and ground state.", "The crystal's structure is within 0.1 Å of space group Amm2.", "In our tests on oxides, the gap in r²SCAN with a U missed measured ones by 0.5 eV on average, and was about as often too wide as too narrow.", "r²SCAN+U can choose the wrong magnetic order, or give one to a crystal that really has none.", "With a U, an order of the d orbitals can distort a crystal far more than it really does."], "caution": "Some of these results are doubtful; see the notes after them.", "values": {"electron_mass_mₑ": 4.3, "electron_masses_by_direction_mₑ": {"along c": 2.0, "along b": 5.9, "along a": "over 50"}, "electron_density_of_states_mass_mₑ": 3.9, "effective_density_of_conduction_states_at_300_K_per_cm3": 2e+20, "distance_to_the_next_conduction_band_of_its_spin_eV": 0.22, "hole_mass_mₑ": 0.46, "hole_masses_by_direction_mₑ": {"along c": 0.27, "along b": 0.35, "along a": "over 50"}, "hole_density_of_states_mass_mₑ": 1.0, "effective_density_of_valence_states_at_300_K_per_cm3": 2.5e+19, "distance_to_the_next_valence_band_of_its_spin_eV": 0.06}, "structure": {"cell": {"a": 12.52, "b": 5.41, "c": 5.368, "beta": 90.03}, "sites": [["Sr", "2a", 0, 0, 0], ["Sr", "2a", 0.2135, 0, 0.4996], ["Sr", "2a", 0.4974, 0, 0.4985], ["La", "2a", 0.7159, 0, 0.9978], ["Co", "2a", 0.3586, 0, 0.9995], ["Co", "2a", 0.8585, 0, 0.4996], ["O", "2a", 0.0116, 0, 0.4974], ["O", "2a", 0.1946, 0, 0.9984], ["O", "2a", 0.5277, 0, 0], ["O", "2a", 0.6997, 0, 0.5016], ["O", "4b", 0.3541, 0.256, 0.2484], ["O", "4b", 0.3556, 0.2558, 0.7499]], "relaxed_in": "r²SCAN+U (U = 2.3 eV on Co)", "starting_structure": "a calculated one from the Materials Project"}, "ground_state": {"method": "r²SCAN+U", "program": "dft", "energy_above_hull_meV_per_atom": 0, "magnetic_order": "antiferromagnetic", "kind_of_order_is_decided_in_this_method": false}, "notes_on_the_results": {"notes": ["Electrons: 1.97 mₑ along c, 5.86 along b and 56 along a, with a harmonic mean of 4.31. Their density-of-states mass, with all bands and valleys, is 3.94 mₑ. At the edge's own wavevector, the next band of its spin lies 0.24 eV higher. Among the states within 0.1 eV of the edge, that vertical distance falls to about 0.22 eV.", "Holes: 0.27 mₑ along c, 0.35 along b and 250 along a, with a harmonic mean of 0.46. Their density-of-states mass, with all bands and valleys, is 1.00 mₑ. At the edge's own wavevector, the next band of its spin lies 0.27 eV lower. Among the states within 0.1 eV of the edge, that vertical distance falls to about 0.06 eV.", "HSE06 leaves no gap, so the real crystal may be a semimetal without these band edges.", "The magnetic cell is twice as large as the crystal's primitive cell. That folds the bands, so the next band can be the same one, brought from another wavevector.", "The remaining notes are on the crystal's structure and ground state.", "The crystal's relaxation began in space group Amm2 with 14 atoms in the primitive cell, and didn't keep that symmetry."], "on_the_method": {"known_error": "We have no test on magnets or on bands as narrow as its electrons', whose masses depend strongly on the functional and the U, and whose real carriers often hop as small polarons."}}, "run_times": {"this_property": ["r²SCAN+U single point with band energies, 6 runs (28 atoms, 100 k-points, spin-polarised): from 63 s (bands at 50 k-points) to 3.3 min (bands at 320 k-points) on 16 vCPUs (AMD EPYC), summing to 16 min.", "BoltzTraP2, band interpolation and Boltzmann transport (28 atoms, 12 bands, 776 irreducible k-points): 22 s on 4 vCPUs (Intel Xeon).", "Together these used 4.3 vCPU-hours."]}}